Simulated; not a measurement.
{"formula": "ZnAl2Te4", "space_group": "Fd-3m", "property": "band gap", "method": {"name": "HSE06, without phonons or spin–orbit coupling, but for the values that name the coupling", "program": "dft", "known_error": "In our tests on 150 semiconductors to which it gave 1 to 4 eV, HSE06 missed the measured gap by 0.3 eV on average, and was up to about 1 eV too narrow in ionic ones."}, "notes": ["HSE06's band edges were sought on its k-mesh, at points where the ground state's bands lie at or near their edges, and where its own levels pointed to a narrower gap. So a place that symmetry doesn't fix is usually taken from those bands, and is only rough.", "The change that spin–orbit coupling makes to the gap is from HSE06 made self-consistent with it.", "In our tests on 16 gaps under 4 eV, HSE06 with the coupling was 0.2 eV narrower than measured on average, and it can be 1 eV narrower in an ionic crystal.", "Coordinates of k are in the reciprocal axes of the conventional cell."], "caution": "The crystal's structure or ground state is in some doubt; see the notes after the results.", "values": {"band_gap_eV": 1.17, "gap_type": "indirect", "valence_top_at": "near k = (0.5, 0.5, 0)", "conduction_bottom_at": "Γ", "least_direct_gap_eV": 1.39, "least_direct_gap_at": "Γ", "band_gap_with_spin_orbit_eV": 0.92, "least_direct_gap_with_spin_orbit_eV": 0.97}, "structure": {"origin_choice": 2, "cell": {"a": 11.5}, "sites": [["Zn", "8a", 0.125, 0.125, 0.125], ["Al", "16d", 0.5, 0.5, 0.5], ["Te", "32e", 0.2579, 0.2579, 0.2579]], "relaxed_in": "r²SCAN+rVV10", "starting_structure": "a calculated one from the Open Quantum Materials Database"}, "ground_state": {"method": "r²SCAN+rVV10", "program": "dft", "energy_above_hull_meV_per_atom": 72, "band_gap_eV": 0.86, "band_gap_with_spin_orbit_eV": 0.64, "magnetic_order": "none"}, "notes_on_the_results": {"notes": ["The remaining notes are on the crystal's structure and ground state.", "The crystal lies 72 meV per atom above another structure of this formula, a measured one (COD 1537369) in space group I-4."]}, "run_times": {"this_property": ["HSE06 single point with band energies, 2 runs (14 atoms): 12 s (2×2×2 k-mesh, bands at 2 k-points) and 20 s (4×4×4 k-mesh, bands at 1 k-point) on 16 vCPUs (AMD EPYC).", "HSE06+SOC single point with band energies (14 atoms, 2×2×2 k-mesh, bands at 2 k-points): 52 s on 16 vCPUs (AMD EPYC).", "Together these used 22 vCPU-minutes."]}}